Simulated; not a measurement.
{"formula": "LaScGa4", "space_group": "P6/mmm", "property": "orbital make-up of the electronic states", "method": {"name": "r²SCAN, with Löwdin's projections of the states", "program": "our DFT code", "known_error": "In our tests on 61 crystals, our DFT code and VASP agreed within 0.05 eV on a centre and 1 point on a share nine times in ten, but another choice of orbitals often changes a share by 10 to 60% of itself, and typically moves a centre by 0.1 eV, or by 0.3 for an early metal's d and 0.7 for a metal's p."}, "notes": ["Our DFT code projects the states on free atoms' orbitals, made orthogonal by Löwdin's method, and our own script averages over energy, so counts and shares are approximate.", "A shell's centre is the mean energy of the middle 80% of its filled states, over all its element's atoms, and its marks are the means around their 10% and 90% points. Its count includes its share of the bonds, so a formally empty shell has one too.", "Energies are from the Fermi level, and states are counted down to −12 eV, or −17 for La 5d, Sc 3d, Ga 4s and Ga 4p. A shell may have gaps between its marks, so its centre is a mean and needn't be a level. Weight in a distant band can pull a mark far out, and the centre too.", "Densities of states are of both spins, and are converged to about 5%, except beside narrow peaks and in dips. Those at the Fermi level are averaged over about 0.1 eV, so beside a steep edge they take in its tail.", "The rest of the states lies in shells that aren't named, such as most elements' outer s, or in no orbital, as between the atoms. Most metals' empty p shells aren't projected on, so their neighbours' counts and shares take in part of that weight.", "The d shells of La and Sc are wide enough to take in part of the neighbours' states, so their weight in the filled states and at the Fermi level can be too high.", "The f shell of La is empty in the free atom, so its count is mixed in from other states, and its weight in the filled states and at the Fermi level depends much on the projection."], "caution": "The crystal's structure or ground state is in some doubt; see the notes after the results.", "structure": {"cell": {"a": 4.363, "c": 7.384}, "sites": [["La", "1a", 0, 0, 0], ["Sc", "1b", 0, 0, 0.5], ["Ga", "4h", "1/3", "2/3", 0.2854]], "relaxed_in": "r²SCAN", "starting_structure": "a calculated one from the Alexandria database"}, "values": {"filled_shells": {"La 5d": {"electrons_per_atom": 2.3, "centre_eV": -2.02, "lower_mark_eV": -6.9, "upper_mark_eV": -0.3}, "La 4f": {"electrons_per_atom": 0.1, "centre_eV": -1.61, "lower_mark_eV": -5.1, "upper_mark_eV": -0.1}, "Sc 3d": {"electrons_per_atom": 1.9, "centre_eV": -2.03, "lower_mark_eV": -6.6, "upper_mark_eV": -0.2}, "Ga 4s": {"electrons_per_atom": 1.0, "centre_eV": -7.23, "lower_mark_eV": -9.6, "upper_mark_eV": -3.5}, "Ga 4p": {"electrons_per_atom": 2.2, "centre_eV": -3.3, "lower_mark_eV": -7.8, "upper_mark_eV": -0.9}}, "states_at_the_fermi_level_per_eV_per_atom": 0.57, "mean_states_per_eV_per_atom_in_ranges_from_the_fermi_level": {"−1.5 to 0 eV": 0.44, "−0.3 to 0 eV": 0.48, "0 to 0.3 eV": 0.6, "0 to 1.5 eV": 0.59}, "shares_at_the_fermi_level_percent": {"Ga 4p": 35, "Sc 3d": 30, "La 5d": 21, "Ga 4s": 5, "La 4f": 4, "the rest": 4}, "states_at_the_fermi_level_per_eV_per_atom_of_its_element": {"La 5d": 0.73, "La 4f": 0.14, "Sc 3d": 1.01, "Ga 4s": 0.045, "Ga 4p": 0.3}}, "ground_state": {"method": "r²SCAN", "program": "our DFT code", "energy_above_hull_meV_per_atom": 49, "magnetic_order": "none"}, "notes_on_the_results": {"notes": ["Within 1.5 eV of the Fermi level the density of states, per eV and atom and averaged over about 0.1 eV, is highest (0.94) at the upper end of that range. Within 1.5 eV of the Fermi level it is lowest (0.30) at the lower end of that range.", "The remaining notes are on the crystal's structure and ground state.", "Started from a learned potential's guess instead, DFT relaxes the crystal into another form, with space group P6/mmm and 21.09 Å³ per atom, which is 18 meV per atom lower, and which the energy above the hull doesn't count."]}, "run_times": {"this_property": ["Our DFT code, r²SCAN single point with density of states (6 atoms, 405 k-points, 2,601-point k-mesh for the density of states): 24 s on 4 vCPUs (AMD EPYC)."]}}